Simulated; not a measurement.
{"formula": "ScNiSb", "space_group": "F-43m", "property": "point defect", "of": {"defect": "C on Sb's site"}, "method": {"name": "r²SCAN supercell at one k-point, searched from several starting structures in PBEsol, corrected for its size, and set against HSE06's band edges", "program": "VASP 6.6.1, with our DFT code for the band edges and the permittivity, and pydefect 0.10.1 for the correction", "known_error": "Twenty-four acceptors' levels were 0.26 eV from measured ones on average, and mostly too deep; formation energies were 0.5 eV off for Schottky and Frenkel pairs, nearly all in halides, and a like calculation of neutral oxygen vacancies was 0.8 eV off."}, "notes": ["Charges from +1 to −1 were calculated, in a supercell of 48 atoms whose images lie 10.5 Å apart. There, at one mean-value k-point, away from Γ, VASP relaxed nine defect structures with PBEsol, and then, with r²SCAN, the best at each charge that the defect held. A relaxation stops, often at its first step in the second functional, once it is predicted to gain under 4 meV more in the first or 8 meV in the second, and that gain is counted. One that runs out of steps may have up to 50 meV left. The size correction (after Kumagai and Oba) uses a static permittivity of 21.", "This method can miss carriers that trap themselves on low-spin Co in its oxides, so it may miss one on Ni here, and a shallow level may in truth be deep.", "Only the nearest neighbours are listed, so longer bonds may be left out."], "caution": "The crystal's structure or ground state is in some doubt; see the notes after the results.", "structure": {"cell": {"a": 6.077}, "sites": [["Sc", "4a", 0, 0, 0], ["Ni", "4c", 0.25, 0.25, 0.25], ["Sb", "4b", 0.5, 0.5, 0.5]], "relaxed_in": "r²SCAN", "starting_structure": "a calculated one from the Materials Project"}, "values": {"host_band_gap_eV": 0.39, "stable_charges": [0, -1], "transition_levels": [{"charges": "0/-1", "above_valence_band_eV": 0.02, "below_conduction_band_eV": 0.37, "kind": "shallow acceptor"}], "formation_energy_with_fermi_level_at_valence_band_top_eV": {"+1": 4.37, "0": 3.94, "-1": 3.96}, "formation_energy_with_fermi_level_in_mid_gap_eV": 3.76, "growth_for_these_energies": {"favours_the_defect": "most", "chemical_potentials_from_elements_at_0_K_eV": {"C": -0.05, "Sb": -1.51}, "in_equilibrium_with": ["solid ScNi₃ (structure by analogy)", "solid Sc₄Ni₂C₅ (structure by analogy)"]}}, "ground_state": {"method": "r²SCAN", "program": "our DFT code", "energy_above_hull_meV_per_atom": 0, "magnetic_order": "none"}, "notes_on_the_results": {"notes": ["Aligned by the mean electrostatic potential, HSE06's valence-band top lies 0.04 eV below r²SCAN's, and its conduction-band bottom 0.01 eV above r²SCAN's, whose gap is 0.34 eV with the supercell's settings. These values leave out spin–orbit coupling, which narrows the ground state's gap by 0.03 eV. Unless it is said below, a deep level stays put while those edges move, so its depth changes by that edge's shift.", "The level (0/−1) is shallow: no deeper state of its hole was found by a search that began in PBEsol, and a hydrogen-like model with a calculated band mass of 0.69 free-electron masses binds it by roughly 0.022 eV. No positive state was found to be stable in the gap (though the crossing (+1/−1) lies only 0.20 eV inside the valence band).", "At a charge of −1, it has 4 Ni at 2.54 to 2.60 Å and 6 Sc at 2.82 to 2.86 Å, where Sb had 4 Ni at 2.63 Å and 6 Sc at 3.04 Å.", "At a charge of +1 it or the atoms near it can rearrange, but the best such structure that was found misses being stable by 0.43 eV where it comes nearest: it has 3 Ni at 2.09 to 2.17 Å and 3 Sc at 2.59 Å, where Sb had 4 Ni at 2.63 Å and 6 Sc at 3.04 Å (of which 3 Sc are now 3.47 to 3.49 Å away and 1 Ni is now 3.54 Å away), and lies 0.7 Å off the site.", "The remaining notes are on the crystal's structure and ground state.", "Without spin–orbit coupling, a narrow gap in r²SCAN of a compound of Sb, Te, Hg or Tl can be too wide as well as too narrow."]}, "run_times": {"this_property": ["Our DFT code, r²SCAN single point (3 atoms, 6×6×6 k-mesh): 3 s on 4 vCPUs (Intel Xeon Platinum 8488C).", "Our DFT code, HSE06 single point with band energies (3 atoms, 7×7×7 k-mesh, bands at 2 k-points): 16 s on 16 vCPUs (AMD EPYC).", "Our DFT code, r²SCAN single point with band energies (3 atoms, 7×7×7 k-mesh, bands at 4 k-points): 9 s on 4 vCPUs (AMD EPYC).", "Our DFT code, r²SCAN DFPT Γ-point phonons, permittivity and Born charges with their ground state (3 atoms, 7×7×7 k-mesh, further k-points of its own for the field's response): 14 s on 4 vCPUs (AMD EPYC).", "pydefect, finite-size charge corrections, 8 runs: 2 to 3 s each on 4 vCPUs, summing to 17 s.", "Its runs, timed or not, include those on the perfect crystal, and any on an element, but not those behind its hull of competing phases."]}}